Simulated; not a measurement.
{"formula": "Ag2Au2Ga", "space_group": "Cmcm", "property": "orbital make-up of the electronic states", "method": {"name": "r²SCAN, with Löwdin's projections of the states", "program": "our DFT code", "known_error": "In our tests on 61 crystals, our DFT code and VASP agreed within 0.05 eV on a centre and 1 point on a share nine times in ten, but another choice of orbitals often changes a share by 10 to 60% of itself, and typically moves a centre by 0.1 eV, or by 0.3 for an early metal's d and 0.7 for a metal's p."}, "notes": ["Our DFT code projects the states on free atoms' orbitals, made orthogonal by Löwdin's method, and our own script averages over energy, so counts and shares are approximate.", "A shell's centre is the mean energy of the middle 80% of its filled states, over all its element's atoms, and its marks are the means around their 10% and 90% points. Its count includes its share of the bonds, so a formally empty shell has one too.", "Energies are from the Fermi level, and states are counted down to −12 eV, or −17 for Ga 4s and Ga 4p. A shell may have gaps between its marks, so its centre is a mean and needn't be a level. Weight in a distant band can pull a mark far out, and the centre too.", "Densities of states are of both spins, and are converged to about 5%, except beside narrow peaks and in dips. Those at the Fermi level are averaged over about 0.1 eV, so beside a steep edge they take in its tail.", "These states are calculated without spin–orbit coupling, which would split Au 5d."], "caution": "Some of these results are doubtful; see the notes after them.", "values": {"filled_shells": {"Ag 4d": {"electrons_per_atom": 9.8, "centre_eV": -4.76, "lower_mark_eV": -6.2, "upper_mark_eV": -3.3}, "Au 5d": {"electrons_per_atom": 9.7, "centre_eV": -4.65, "lower_mark_eV": -6.2, "upper_mark_eV": -3.2}, "Ga 4s": {"electrons_per_atom": 1.5, "centre_eV": -6.48, "lower_mark_eV": -9.1, "upper_mark_eV": -1.1}, "Ga 4p": {"electrons_per_atom": 2.4, "centre_eV": -3.8, "lower_mark_eV": -6.8, "upper_mark_eV": -0.6}}, "states_at_the_fermi_level_per_eV_per_atom": 0.32, "mean_states_per_eV_per_atom_in_ranges_from_the_fermi_level": {"−1.5 to 0 eV": 0.29, "−0.3 to 0 eV": 0.31, "0 to 0.3 eV": 0.29, "0 to 1.5 eV": 0.26}, "shares_at_the_fermi_level_percent": {"Ga 4p": 31, "Au 5d": 11, "Ga 4s": 9, "Ag 4d": 8, "the rest": 41}, "states_at_the_fermi_level_per_eV_per_atom_of_its_element": {"Ag 4d": 0.064, "Au 5d": 0.09, "Ga 4s": 0.14, "Ga 4p": 0.49}}, "structure": {"cell": {"a": 4.71, "b": 13.394, "c": 5.65}, "sites": [["Ag", "4a", 0, 0, 0], ["Ag", "4c", 0, 0.197, 0.25], ["Au", "4c", 0, 0.5877, 0.25], ["Au", "4c", 0, 0.8106, 0.25], ["Ga", "4c", 0, 0.3967, 0.25]], "relaxed_in": "r²SCAN", "starting_structure": "a calculated one from the Alexandria database"}, "ground_state": {"method": "r²SCAN", "program": "our DFT code", "energy_above_hull_meV_per_atom": 65, "magnetic_order": "none"}, "notes_on_the_results": {"notes": ["Within 1.5 eV of the Fermi level the density of states, per eV and atom and averaged over about 0.1 eV, is highest (0.33) at −0.05 eV. Within 1.5 eV of the Fermi level it is lowest (0.25) at +1.05 eV.", "The rest of the states lies in shells that aren't named, such as most elements' outer s, or in no orbital, as between the atoms. At the Fermi level it is so large that the named shells are a poor description. Most metals' empty p shells aren't projected on, so their neighbours' counts and shares take in part of that weight."]}, "run_times": {"this_property": ["Our DFT code, r²SCAN single point with density of states (10 atoms, 448 k-points, 2,700-point k-mesh for the density of states): 68 s on 16 vCPUs (Intel Xeon)."]}}